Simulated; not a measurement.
{"formula": "LiScGa2Cl6", "space_group": "P2_1/c", "property": "refractive index and optical absorption", "method": {"name": "r²SCAN by independent particles, moved to HSE06's gap, without excitons, local fields, phonons or spin–orbit coupling", "program": "dft", "known_error": "In our tests on 54 crystals with direct gaps over 1.2 eV, it missed the refractive index measured below the gap by 3% on average, while Abbe numbers were about a quarter too high, and absorption near the edge was often only half the measured."}, "notes": ["The onsets share the error of HSE06's gap. In our tests on 31 oxides and halides of Zn, Cd, Ga, In, Ge, Sn or Sb, HSE06's gap was nearly always narrower than the measured one, by 0.55 eV on average.", "The remaining notes are on the crystal's structure and ground state.", "The gap of a halide in r²SCAN is typically 25 to 35% too narrow, by our tests."], "values": {"refractive_index_at_long_wavelengths": 1.97, "electronic_permittivity": 3.89, "refractive_index_at_589_nm": 2.04, "refractive_index_at_589_nm_by_polarisation": {"along b": 2.03, "nearly perpendicular to the ab plane": 2.03, "at 5° from a": 2.05}, "birefringence_at_long_wavelengths": 0.015, "birefringence_at_589_nm": 0.019, "abbe_number": 21, "onset_of_direct_absorption_at_1_per_μm_eV": 4.23, "onset_above_band_gap_eV": 0.23, "onset_of_direct_absorption_at_10_per_μm_eV": 4.35, "direct_absorption_at_589_nm_per_μm": 0, "efficiency_of_an_ideal_solar_cell_0.5_μm_thick_by_direct_absorption_percent": 0.0}, "structure": {"cell": {"a": 6.809, "b": 7.113, "c": 11.898, "beta": 124.35}, "sites": [["Li", "2a", 0, 0, 0], ["Sc", "2d", 0.5, 0, 0.5], ["Ga", "4e", 0.2239, 0.0735, 0.738], ["Cl", "4e", 0.1609, 0.1935, 0.4606], ["Cl", "4e", 0.2632, 0.7092, 0.4556], ["Cl", "4e", 0.3414, 0.0187, 0.2532]], "relaxed_in": "r²SCAN", "starting_structure": "a calculated one from the Alexandria database"}, "ground_state": {"method": "r²SCAN", "program": "dft", "energy_above_hull_meV_per_atom": 87, "magnetic_order": "none"}, "notes_on_the_results": {"notes": ["Every transition is moved up by 0.86 eV, which makes the least direct gap 4.15 eV, as in HSE06. The band gap in HSE06 is 4.00 eV, and without phonons nothing is absorbed between the two.", "The transition across r²SCAN's least direct gap, at Γ, is weak: its Kane energy 2|p|²/m is 0.13 eV, as a mean over polarisations. The first transition at that point whose mean Kane energy is 1 eV or more lies 1.04 eV higher.", "Some polarisation reaches 1 per μm at 4.17 eV, and at 4.28 eV all of them do, a spread of 0.11 eV. The first polarisation lies at 5° from c and the last nearly perpendicular to the bc plane, 88° apart.", "Up to 11 eV, the mean ε₂, smoothed by 0.1 eV, has peaks of 2.0 at 4.6 eV, 7.2 at 5.8 eV and 7.0 at 7.2 eV."]}, "run_times": {"this_property": ["HSE06 single point with band energies (20 atoms, 12 k-points, bands at 8 k-points): 34 s on 16 vCPUs (Intel Xeon).", "r²SCAN single point with independent-particle optics (20 atoms, 36 k-points, 18-point k-mesh for the optics, 180 bands, k·p interpolation between the k-points): 2.0 min on 4 vCPUs (Intel Xeon).", "r²SCAN single point with independent-particle optics (20 atoms, 36 k-points, 1 k-point for the optics, 50 empty bands): 50 s on 4 vCPUs (Intel Xeon).", "Together these used 20 vCPU-minutes."]}}